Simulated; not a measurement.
{"formula": "Co2MnSi", "space_group": "Fm-3m", "property": "relaxed structure and ground state", "method": {"name": "PBE", "program": "VASP 6.6.1", "in_general": "The crystal is relaxed with density functional theory in VASP, a plane-wave PAW code, using PBE, a GGA functional, with spin. DFT starts from a learned potential's guess (PET-MAD or PET-OMat) where that lies near the starting structure, and from the starting structure too where the guess goes far. A few collinear magnetic orders are tried wherever a moment survives, and the relaxation keeps the starting symmetry unless such an order lowers it. All this is at 0 K, for perfectly ordered crystals, without zero-point energy, spin–orbit coupling, a Hubbard U or long-range dispersion forces. VASP gives the energies, forces and stresses, and our own optimiser moves the atoms and the cell, with the stress corrected for the finite cutoff."}, "structure": {"cell": {"a": 5.63}, "sites": [["Co", "8c", 0.25, 0.25, 0.25], ["Mn", "4a", 0, 0, 0], ["Si", "4b", 0.5, 0.5, 0.5]], "relaxed_in": "PBE", "starting_structure": "a calculated one from the Materials Project", "before_relaxation": {"space_group": "Fm-3m", "cell": {"a": 5.585}, "sites": [["Co", "8c", 0.25, 0.25, 0.25], ["Mn", "4a", 0, 0, 0], ["Si", "4b", 0.5, 0.5, 0.5]]}}, "values": {"volume_Å3_per_atom": 11.15, "density_g_per_cm3": 7.48, "formation_energy_eV_per_atom": -0.432, "band_gap_eV": 0.0, "magnetic_order": "ferromagnetic", "net_spin_moment_μB_per_formula_unit": 5.0, "largest_atomic_spin_moment_μB": 2.89}, "notes_on_the_results": {"notes": ["Relaxed Co₂MnSi: space group Fm-3m, 4 atoms in the primitive cell, 11.15 Å³ per atom, 7.48 g/cm³", "Neighbours: Co has 4 Si at 2.44 Å, 4 Mn at 2.44 Å and 6 Co at 2.81 Å. Mn has 8 Co at 2.44 Å and 6 Si at 2.81 Å. Si has 8 Co at 2.44 Å and 6 Mn at 2.81 Å. The shortest Mn–Mn distance is 3.98 Å and Si–Si 3.98 Å.", "Formation energy: −0.432 eV per atom, from ferromagnetic hcp Co (space group P6_3/mmc), α-Mn (space group I-43m, taken as ferrimagnetic, unlike the real metal) and Si (space group Fd-3m).", "Magnetism: ferromagnetic, with a net moment of 5.00 μB per formula unit (μ₀M = 1.306 T). The moments within atomic spheres, whose radii are about 0.4 of each atom's shortest bond and so grow with it, are Co 1.07, Mn 2.89, Si −0.04 μB.", "This is the lowest state found from nine collinear starts. On the structure relaxed from parallel spins, rougher runs with fewer k-points give the states these energies in meV per Co or Mn atom, by the share of pairs that are opposed: parallel, 0; 1/4 of Co–Mn at 2.44 Å, 1/3 of Co–Co at 2.82 Å and half of Mn–Mn at 3.98 Å, +114; 1/4 of Co–Mn at 2.44 Å, half of Co–Co at 2.82 Å and half of Mn–Mn at 3.98 Å (0.7 μB on Co), +140. With each relaxed and with the full k-points, the best other state of this shape lies 139 meV per Co or Mn atom higher. One opposed order ends in a cell of another shape, which differs from this one by a strain of up to 14%, and lies 104 meV per Co or Mn atom above this state. That isn't a coupling of the spins, and isn't counted as one. An order that turns over less often, as with two layers up and two down, or unevenly, as with one spin in four, lies closer to parallel spins, at +114 meV per Co or Mn atom in the rougher runs, but isn't counted as the best other state. The list leaves out further states, from +146 up.", "Band gap (PBE): none, so it is a metal. The density of states at the Fermi level, averaged over about 0.1 eV, is 0.31 per eV per atom. Its spin polarisation is 100%, in favour of the majority spin. It is a half-metal: the minority spin has a gap of 0.85 eV, with the Fermi level 0.36 eV above the gap's lower edge."]}, "run_times": {"this_calculation": ["VASP, PBE single point, 12 runs: from 15 s (4 atoms, 8×8×8 k-mesh, light settings) to 5.5 min (4 atoms, 8×8×8 k-mesh, spin-polarised, light settings) on 16 vCPUs, summing to 18 min.", "VASP, PBE single point (16 atoms, 128 k-points, spin-polarised, light settings): 3.1 min on 32 vCPUs (Intel Xeon).", "The learned potential PET-OMat, finite-difference Hessian to precondition DFT's relaxation, 7 runs: from 7 s (4 atoms) to 11 s (8 atoms) on 4 vCPUs (AMD EPYC), summing to 65 s.", "VASP, PBE relaxation, 7 runs (spin-polarised): from 32 s (4 atoms, 432 k-points, 2 steps) to 4.3 min (8 atoms, 216 k-points, 8 steps) on 16 vCPUs (AMD EPYC), summing to 15 min.", "VASP, PBE single point with band energies (4 atoms, 14×14×14 k-mesh, bands at 107 k-points, spin-polarised): 84 s on 16 vCPUs (AMD EPYC).", "Together these used 11 vCPU-hours."]}}